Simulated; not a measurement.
{"material": "amorphous Mg₀.₇B₀.₃O₀.₉₉N₀.₁₁ on GaN", "family": "amorphous insulators on GaN and silicon carbide", "design": {"channel": "GaN", "host": "Mg", "guest": "B", "share": 0.3, "nitrogen": 0.1}, "what": "one periodic stack of amorphous Mg₀.₇B₀.₃O₀.₉₉N₀.₁₁ and GaN(0001), with two interfaces", "formula": "Ga120Mg47B20H18N128O74", "method": "Quenched from the melt with the learned potential PET-MAD, and partly relaxed in r²SCAN with the channel's inner planes held. The barriers use this stack's line-up, HSE06 edges for the channel, and dielectric-dependent PBE0 edges for the vibrating glass. The channel is two mirrored halves, whose backs are capped with hydrogen and face each other across a gap.", "check_against_measurements": {"summary": "Barriers for holes were compared with 18 photoemission values from three groups, mostly of simple oxides on GaN. A change of insulator within one group's values was 0.63 eV off, against 1.03 eV for predicting no change, but among the metal oxides alone it was hardly better than predicting no change. Barriers for electrons failed the same check (1.6 eV off, no better than no change), and oxynitrides, the interface's own dipole and the other properties are unchecked.", "properties": {"barrier for holes": {"bar": "missed, with an error in a change of 0.63 eV, where 0.5 was allowed and predicting no change gives 1.03", "least_change_taken_as_resolved": "0.65 eV"}}, "failed": {"barrier for electrons": "an error in a change of 1.63 eV, against a bar of 0.50 and 1.60 for predicting no change"}}, "known_limit": "Against 12 measured cases on GaN and SiC, ten of this method's conduction edges were within about 0.8 eV, as often high as low. MgO's was about 3 eV too low, and that of an oxide of Al and Ti 1.5 eV too high. So a change in the barrier for electrons between insulators was no better than predicting none.", "caveats": ["By our own rule, a cell is partly crystallised if its cations' strongest Bragg peak is over half a perfect crystal's. Glassy ones have 0.15 to 0.4 of it, and some lie between.", "The hybrid's gaps of these glasses can miss those of real films by about 2 eV either way. Silica's is 9.9 eV against a measured 8.9 (Afanas'ev and Stesmans, 2000), and MgO's barriers on GaN are 2.3 eV for holes and 0.1 for electrons, against a measured 1.2 and 2.8 (Supardan and colleagues, 2019)."], "why_null": "On GaN, this method put the conduction edge about 3 eV too low for MgO, and 1.5 eV too high for an oxide of Al and Ti, so it gives no barrier for electrons for insulators like those.", "against_photoemission": "This very pair wasn't compared. In the check's MgO on GaN, the insulator's conduction edge over the channel's valence edge is 2.91 eV below one group's measured value, and the barrier for holes is 1.12 eV above one group's measured value. Nitrogen moves the valence edge, and this design may miss by another amount.", "quench_ps": 13.8, "partly_crystallised": false, "strongest_bragg_peak_of_the_cations": 0.186, "barriers_ev": {"electrons": null, "holes": 2.505}, "r2scan_gap_at_one_k_point_ev": 2.206, "largest_force_left_ev_angstrom": 0.068, "structure_from_learned_potential": {"lattice_angstrom": [[9.567, 5.524, 0.0], [-9.567, 5.524, 0.0], [0.0, 0.0, 47.019]], "sites_fractional": [["Ga", 0.0109, 0.5061, 0.5985], ["Ga", 0.1723, 0.8403, 0.5972], ["Ga", 0.0053, 0.0018, 0.5973], ["Ga", 0.1717, 0.3367, 0.5976], ["Ga", 0.3337, 0.6686, 0.5972], ["Ga", 0.3358, 0.176, 0.5974], ["Ga", 0.5052, 0.5042, 0.5962], ["Ga", 0.6726, 0.8377, 0.5986], ["Ga", 0.5042, 0.0052, 0.5971], ["Ga", 0.6702, 0.3348, 0.5951], ["Ga", 0.8382, 0.6669, 0.5951], ["Ga", 0.8451, 0.1715, 0.5968], ["N", 0.1723, 0.6739, 0.5827], ["N", 0.3384, 0.0086, 0.5837], ["N", 0.1691, 0.1701, 0.5829], ["N", 0.3386, 0.505, 0.5834], ["N", 0.5039, 0.8359, 0.5848], ["N", 0.5034, 0.3378, 0.5827], ["N", 0.6718, 0.6711, 0.5827], ["N", 0.8367, 0.0008, 0.5838], ["N", 0.6735, 0.1681, 0.5831], ["N", 0.8402, 0.4999, 0.5831], ["N", 0.0042, 0.8343, 0.5825], ["N", 0.0073, 0.3393, 0.5829], ["Ga", 0.167, 0.6675, 0.5418], ["Ga", 0.3337, 0.0011, 0.542], ["Ga", 0.1668, 0.1671, 0.5418], ["Ga", 0.3336, 0.5005, 0.5418], ["Ga", 0.5006, 0.8334, 0.5424], ["Ga", 0.4999, 0.3337, 0.5413], ["Ga", 0.6673, 0.6675, 0.5415], ["Ga", 0.8336, 0.9997, 0.5421], ["Ga", 0.6677, 0.1664, 0.5417], ["Ga", 0.8351, 0.5, 0.5416], ["Ga", 0.001, 0.8337, 0.5415], ["Ga", 0.0011, 0.3345, 0.5418], ["N", 0.0, 0.5, 0.5279], ["N", 0.1667, 0.8333, 0.5279], ["N", 0.0, 0.0, 0.5279], ["N", 0.1667, 0.3333, 0.5279], ["N", 0.3333, 0.6667, 0.5279], ["N", 0.3333, 0.1667, 0.5279], ["N", 0.5, 0.5, 0.5279], ["N", 0.6667, 0.8333, 0.5279], ["N", 0.5, 0.0, 0.5279], ["N", 0.6667, 0.3333, 0.5279], ["N", 0.8333, 0.6667, 0.5279], ["N", 0.8333, 0.1667, 0.5279], ["Ga", 0.0, 0.5, 0.4863], ["Ga", 0.1667, 0.8333, 0.4863], ["Ga", 0.0, 0.0, 0.4863], ["Ga", 0.1667, 0.3333, 0.4863], ["Ga", 0.3333, 0.6667, 0.4863], ["Ga", 0.3333, 0.1667, 0.4863], ["Ga", 0.5, 0.5, 0.4863], ["Ga", 0.6667, 0.8333, 0.4863], ["Ga", 0.5, 0.0, 0.4863], ["Ga", 0.6667, 0.3333, 0.4863], ["Ga", 0.8333, 0.6667, 0.4863], ["Ga", 0.8333, 0.1667, 0.4863], ["N", 0.1667, 0.6667, 0.4726], ["N", 0.3333, 1.0, 0.4726], ["N", 0.1667, 0.1667, 0.4726], ["N", 0.3333, 0.5, 0.4726], ["N", 0.5, 0.8333, 0.4726], ["N", 0.5, 0.3333, 0.4726], ["N", 0.6667, 0.6667, 0.4726], ["N", 0.8333, 1.0, 0.4726], ["N", 0.6667, 0.1667, 0.4726], ["N", 0.8333, 0.5, 0.4726], ["N", 0.0, 0.8333, 0.4726], ["N", 1.0, 0.3333, 0.4726], ["Ga", 0.1667, 0.6667, 0.431], ["Ga", 0.3333, 1.0, 0.431], ["Ga", 0.1667, 0.1667, 0.431], ["Ga", 0.3333, 0.5, 0.431], ["Ga", 0.5, 0.8333, 0.431], ["Ga", 0.5, 0.3333, 0.431], ["Ga", 0.6667, 0.6667, 0.431], ["Ga", 0.8333, 1.0, 0.431], ["Ga", 0.6667, 0.1667, 0.431], ["Ga", 0.8333, 0.5, 0.431], ["Ga", 0.0, 0.8333, 0.431], ["Ga", 1.0, 0.3333, 0.431], ["N", 0.0, 0.5, 0.4174], ["N", 0.1667, 0.8333, 0.4174], ["N", 0.0, 0.0, 0.4174], ["N", 0.1667, 0.3333, 0.4174], ["N", 0.3333, 0.6667, 0.4174], ["N", 0.3333, 0.1667, 0.4174], ["N", 0.5, 0.5, 0.4174], ["N", 0.6667, 0.8333, 0.4174], ["N", 0.5, 0.0, 0.4174], ["N", 0.6667, 0.3333, 0.4174], ["N", 0.8333, 0.6667, 0.4174], ["N", 0.8333, 0.1667, 0.4174], ["Ga", 0.0, 0.5, 0.3758], ["Ga", 0.1667, 0.8333, 0.3758], ["Ga", 0.0, 0.0, 0.3758], ["Ga", 0.1667, 0.3333, 0.3758], ["Ga", 0.3333, 0.6667, 0.3758], ["Ga", 0.3333, 0.1667, 0.3758], ["Ga", 0.5, 0.5, 0.3758], ["Ga", 0.6667, 0.8333, 0.3758], ["Ga", 0.5, 0.0, 0.3758], ["Ga", 0.6667, 0.3333, 0.3758], ["Ga", 0.8333, 0.6667, 0.3758], ["Ga", 0.8333, 0.1667, 0.3758], ["N", 0.1667, 0.6667, 0.3622], ["N", 0.3333, 1.0, 0.3622], ["N", 0.1667, 0.1667, 0.3622], ["N", 0.3333, 0.5, 0.3622], ["N", 0.5, 0.8333, 0.3622], ["N", 0.5, 0.3333, 0.3622], ["N", 0.6667, 0.6667, 0.3622], ["N", 0.8333, 1.0, 0.3622], ["N", 0.6667, 0.1667, 0.3622], ["N", 0.8333, 0.5, 0.3622], ["N", 0.0, 0.8333, 0.3622], ["N", 1.0, 0.3333, 0.3622], ["H", 0.3333, 1.0, 0.3405], ["H", 0.1667, 0.1667, 0.3405], ["H", 0.3333, 0.5, 0.3405], ["H", 0.5, 0.8333, 0.3405], ["H", 0.6667, 0.6667, 0.3405], ["H", 0.6667, 0.1667, 0.3405], ["H", 0.8333, 0.5, 0.3405], ["H", 0.0, 0.8333, 0.3405], ["H", 1.0, 0.3333, 0.3405], ["Ga", 0.0005, 0.4978, 0.9999], ["Ga", 0.1673, 0.8296, 1.0], ["Ga", 0.0016, 0.9944, 0.9994], ["Ga", 0.1693, 0.3306, 0.9987], ["Ga", 0.3303, 0.6585, 0.0003], ["Ga", 0.3342, 0.1664, 0.0005], ["Ga", 0.5012, 0.4984, 0.9995], ["Ga", 0.6664, 0.8304, 0.0002], ["Ga", 0.4986, 0.9963, 0.9987], ["Ga", 0.6703, 0.3326, 0.0018], ["Ga", 0.8327, 0.6596, 0.001], ["Ga", 0.8366, 0.1643, 0.9987], ["N", 0.1678, 0.6649, 0.0142], ["N", 0.3345, 0.9985, 0.0132], ["N", 0.1651, 0.1628, 0.0133], ["N", 0.3348, 0.4954, 0.0145], ["N", 0.4981, 0.8301, 0.0128], ["N", 0.501, 0.3314, 0.0141], ["N", 0.6673, 0.6653, 0.014], ["N", 0.8353, 0.9979, 0.0127], ["N", 0.6679, 0.1605, 0.0128], ["N", 0.835, 0.4968, 0.0153], ["N", 0.0006, 0.8296, 0.0137], ["N", 0.0008, 0.329, 0.0128], ["Ga", 0.1668, 0.6664, 0.0552], ["Ga", 0.3336, 0.9998, 0.0549], ["Ga", 0.1664, 0.1667, 0.0549], ["Ga", 0.3337, 0.4993, 0.0553], ["Ga", 0.4994, 0.8327, 0.0547], ["Ga", 0.5, 0.3336, 0.0553], ["Ga", 0.6665, 0.6662, 0.0552], ["Ga", 0.8339, 1.0, 0.0547], ["Ga", 0.667, 0.1654, 0.0548], ["Ga", 0.834, 0.5, 0.0559], ["Ga", 0.0002, 0.833, 0.0551], ["Ga", 0.0003, 0.3328, 0.0546], ["N", 0.0, 0.5, 0.0688], ["N", 0.1667, 0.8333, 0.0688], ["N", 0.0, 0.0, 0.0688], ["N", 0.1667, 0.3333, 0.0688], ["N", 0.3333, 0.6667, 0.0688], ["N", 0.3333, 0.1667, 0.0688], ["N", 0.5, 0.5, 0.0688], ["N", 0.6667, 0.8333, 0.0688], ["N", 0.5, 0.0, 0.0688], ["N", 0.6667, 0.3333, 0.0688], ["N", 0.8333, 0.6667, 0.0688], ["N", 0.8333, 0.1667, 0.0688], ["Ga", 0.0, 0.5, 0.1105], ["Ga", 0.1667, 0.8333, 0.1105], ["Ga", 0.0, 0.0, 0.1105], ["Ga", 0.1667, 0.3333, 0.1105], ["Ga", 0.3333, 0.6667, 0.1105], ["Ga", 0.3333, 0.1667, 0.1105], ["Ga", 0.5, 0.5, 0.1105], ["Ga", 0.6667, 0.8333, 0.1105], ["Ga", 0.5, 0.0, 0.1105], ["Ga", 0.6667, 0.3333, 0.1105], ["Ga", 0.8333, 0.6667, 0.1105], ["Ga", 0.8333, 0.1667, 0.1105], ["N", 0.1667, 0.6667, 0.1241], ["N", 0.3333, 1.0, 0.1241], ["N", 0.1667, 0.1667, 0.1241], ["N", 0.3333, 0.5, 0.1241], ["N", 0.5, 0.8333, 0.1241], ["N", 0.5, 0.3333, 0.1241], ["N", 0.6667, 0.6667, 0.1241], ["N", 0.8333, 1.0, 0.1241], ["N", 0.6667, 0.1667, 0.1241], ["N", 0.8333, 0.5, 0.1241], ["N", 0.0, 0.8333, 0.1241], ["N", 1.0, 0.3333, 0.1241], ["Ga", 0.1667, 0.6667, 0.1657], ["Ga", 0.3333, 1.0, 0.1657], ["Ga", 0.1667, 0.1667, 0.1657], ["Ga", 0.3333, 0.5, 0.1657], ["Ga", 0.5, 0.8333, 0.1657], ["Ga", 0.5, 0.3333, 0.1657], ["Ga", 0.6667, 0.6667, 0.1657], ["Ga", 0.8333, 1.0, 0.1657], ["Ga", 0.6667, 0.1667, 0.1657], ["Ga", 0.8333, 0.5, 0.1657], ["Ga", 0.0, 0.8333, 0.1657], ["Ga", 1.0, 0.3333, 0.1657], ["N", 0.0, 0.5, 0.1793], ["N", 0.1667, 0.8333, 0.1793], ["N", 0.0, 0.0, 0.1793], ["N", 0.1667, 0.3333, 0.1793], ["N", 0.3333, 0.6667, 0.1793], ["N", 0.3333, 0.1667, 0.1793], ["N", 0.5, 0.5, 0.1793], ["N", 0.6667, 0.8333, 0.1793], ["N", 0.5, 0.0, 0.1793], ["N", 0.6667, 0.3333, 0.1793], ["N", 0.8333, 0.6667, 0.1793], ["N", 0.8333, 0.1667, 0.1793], ["Ga", 0.0, 0.5, 0.2209], ["Ga", 0.1667, 0.8333, 0.2209], ["Ga", 0.0, 0.0, 0.2209], ["Ga", 0.1667, 0.3333, 0.2209], ["Ga", 0.3333, 0.6667, 0.2209], ["Ga", 0.3333, 0.1667, 0.2209], ["Ga", 0.5, 0.5, 0.2209], ["Ga", 0.6667, 0.8333, 0.2209], ["Ga", 0.5, 0.0, 0.2209], ["Ga", 0.6667, 0.3333, 0.2209], ["Ga", 0.8333, 0.6667, 0.2209], ["Ga", 0.8333, 0.1667, 0.2209], ["N", 0.1667, 0.6667, 0.2346], ["N", 0.3333, 1.0, 0.2346], ["N", 0.1667, 0.1667, 0.2346], ["N", 0.3333, 0.5, 0.2346], ["N", 0.5, 0.8333, 0.2346], ["N", 0.5, 0.3333, 0.2346], ["N", 0.6667, 0.6667, 0.2346], ["N", 0.8333, 1.0, 0.2346], ["N", 0.6667, 0.1667, 0.2346], ["N", 0.8333, 0.5, 0.2346], ["N", 0.0, 0.8333, 0.2346], ["N", 1.0, 0.3333, 0.2346], ["H", 0.3333, 1.0, 0.2563], ["H", 0.1667, 0.1667, 0.2563], ["H", 0.3333, 0.5, 0.2563], ["H", 0.5, 0.8333, 0.2563], ["H", 0.6667, 0.6667, 0.2563], ["H", 0.6667, 0.1667, 0.2563], ["H", 0.8333, 0.5, 0.2563], ["H", 0.0, 0.8333, 0.2563], ["H", 1.0, 0.3333, 0.2563], ["Mg", 0.6617, 0.3343, 0.8302], ["Mg", 0.2386, 0.4707, 0.8434], ["O", 0.9504, 0.1472, 0.9157], ["Mg", 0.0209, 0.3408, 0.6533], ["Mg", 0.7886, 0.8899, 0.7878], ["Mg", 0.5887, 0.5621, 0.7834], ["Mg", 0.3606, 0.6512, 0.6953], ["O", 0.1229, 0.0876, 0.692], ["O", 0.2294, 0.0369, 0.9088], ["Mg", 0.2518, 0.0045, 0.8268], ["Mg", 0.2546, 0.0401, 0.7157], ["O", 0.6435, 0.1738, 0.8067], ["O", 0.5508, 0.232, 0.7278], ["O", 0.9408, 0.7205, 0.7452], ["Mg", 0.8221, 0.7608, 0.7173], ["O", 0.243, 0.7181, 0.905], ["B", 0.6166, 0.3254, 0.8963], ["B", 0.5965, 0.5746, 0.8398], ["O", 0.0077, 0.9872, 0.9593], ["Mg", 0.9561, 0.1578, 0.8726], ["O", 0.9745, 0.4908, 0.7222], ["O", 0.8059, 0.9647, 0.8588], ["O", 0.8675, 0.5379, 0.7792], ["O", 0.327, 0.939, 0.8576], ["O", 0.1921, 0.666, 0.6785], ["O", 0.8009, 0.7943, 0.9137], ["Mg", 0.6596, 0.8676, 0.6831], ["B", 0.7391, 0.1518, 0.7904], ["O", 0.3259, 0.7193, 0.8599], ["O", 0.1347, 0.7399, 0.8057], ["Mg", 0.4661, 0.7228, 0.8157], ["B", 0.6061, 0.2894, 0.7021], ["O", 0.0639, 0.4623, 0.8593], ["O", 0.586, 0.7408, 0.7832], ["O", 0.1082, 0.4045, 0.7435], ["Mg", 0.676, 0.6669, 0.9455], ["O", 0.528, 0.2139, 0.915], ["O", 0.1803, 0.8506, 0.6369], ["O", 0.9615, 0.1121, 0.7201], ["O", 0.3346, 0.1995, 0.6374], ["B", 0.8325, 0.6019, 0.758], ["Mg", 0.01, 0.6825, 0.6528], ["O", 0.4216, 0.2399, 0.7798], ["O", 0.4801, 0.8558, 0.6878], ["Mg", 0.1693, 0.285, 0.7159], ["O", 0.8989, 0.8074, 0.8045], ["N", 0.257, 0.1873, 0.7465], ["Mg", 0.4876, 0.8094, 0.9436], ["Mg", 0.0602, 0.6895, 0.712], ["O", 0.7059, 0.005, 0.7202], ["O", 0.6523, 0.3201, 0.6343], ["Mg", 0.9901, 0.8046, 0.9427], ["O", 0.492, 0.9904, 0.9578], ["Mg", 0.3543, 0.8698, 0.6593], ["B", 0.1954, 0.1638, 0.8513], ["O", 0.3437, 0.0278, 0.6824], ["N", 0.4997, 0.7934, 0.9012], ["Mg", 0.563, 0.1667, 0.7648], ["Mg", 0.0531, 0.8243, 0.7779], ["Mg", 0.9214, 0.4102, 0.7602], ["O", 0.5054, 0.9035, 0.8343], ["Mg", 0.1256, 0.8914, 0.8816], ["O", 0.8168, 0.9115, 0.7475], ["O", 0.3286, 0.1912, 0.8462], ["N", 0.6681, 0.8023, 0.6407], ["Mg", 0.325, 0.0058, 0.9424], ["N", 0.1953, 0.3501, 0.9579], ["O", 0.7742, 0.0558, 0.7992], ["N", 0.3149, 0.6295, 0.9596], ["O", 0.8305, 0.6523, 0.9621], ["O", 0.6141, 0.7073, 0.7106], ["Mg", 0.5806, 0.8148, 0.7427], ["O", 0.8641, 0.4473, 0.837], ["Mg", 0.3985, 0.1314, 0.8802], ["B", 0.9859, 0.0407, 0.6981], ["B", 0.0468, 0.4213, 0.7179], ["O", 0.5117, 0.0258, 0.6364], ["O", 0.9842, 0.6621, 0.9138], ["B", 0.3738, 0.3077, 0.7595], ["O", 0.1534, 0.259, 0.8553], ["O", 0.213, 0.0105, 0.7867], ["O", 0.6747, 0.3309, 0.9631], ["B", 0.8836, 0.207, 0.9303], ["Mg", 0.3382, 0.3738, 0.6565], ["O", 0.4645, 0.9599, 0.7492], ["Mg", 0.1503, 0.6606, 0.9421], ["Mg", 0.6998, 0.1802, 0.6477], ["O", 0.5202, 0.5007, 0.9606], ["O", 0.86, 0.1842, 0.6359], ["O", 0.8232, 0.1363, 0.9572], ["O", 0.1802, 0.3478, 0.6361], ["Mg", 0.1657, 0.1596, 0.9411], ["O", 0.0134, 0.9845, 0.6351], ["O", 0.9464, 0.7362, 0.6871], ["O", 0.6479, 0.5117, 0.8207], ["O", 0.0001, 0.5076, 0.962], ["Mg", 0.8208, 0.6467, 0.8903], ["Mg", 0.9023, 0.8647, 0.8446], ["B", 0.3653, 0.744, 0.8915], ["O", 0.6878, 0.6629, 0.8603], ["O", 0.7744, 0.2215, 0.7652], ["Mg", 0.0728, 0.6217, 0.8798], ["B", 0.5884, 0.6633, 0.6408], ["Mg", 0.8693, 0.8263, 0.6538], ["Mg", 0.6822, 0.4872, 0.6529], ["O", 0.6399, 0.2087, 0.6848], ["B", 0.2823, 0.1274, 0.7715], ["N", 0.2531, 0.5871, 0.8032], ["Mg", 0.6724, 0.8092, 0.8839], ["B", 0.1907, 0.6623, 0.8044], ["B", 0.3435, 0.8398, 0.7413], ["O", 0.8367, 0.6525, 0.6346], ["O", 0.0582, 0.3608, 0.6943], ["O", 0.3456, 0.4484, 0.6975], ["O", 0.5941, 0.2858, 0.8687], ["Mg", 0.1822, 0.0219, 0.6547], ["Mg", 0.2841, 0.5391, 0.7618], ["Mg", 0.5315, 0.5058, 0.7155], ["O", 0.4667, 0.5611, 0.8351], ["O", 0.8681, 0.9273, 0.6883], ["N", 0.5222, 0.5244, 0.6383], ["O", 0.9761, 0.7328, 0.8599], ["Mg", 0.6536, 0.1695, 0.9422], ["O", 0.1708, 0.8345, 0.9602], ["O", 0.4146, 0.4453, 0.7594], ["O", 0.0996, 0.0169, 0.8517], ["N", 0.0443, 0.5278, 0.6385], ["O", 0.353, 0.7156, 0.7395], ["O", 0.3127, 0.6737, 0.6374], ["O", 0.6073, 0.4067, 0.6916], ["B", 0.8255, 0.0155, 0.7301], ["O", 0.663, 0.8284, 0.9606], ["B", 0.2593, 0.4893, 0.9563], ["Mg", 0.8413, 0.4815, 0.94], ["B", 0.1805, 0.6143, 0.6501], ["Mg", 0.5133, 0.3343, 0.947], ["Mg", 0.8396, 0.9644, 0.9399], ["Mg", 0.7076, 0.0534, 0.8383], ["Mg", 0.5413, 0.0345, 0.7081], ["B", 0.3901, 0.8592, 0.8507], ["O", 0.224, 0.8449, 0.7346], ["Mg", 0.4739, 0.1686, 0.6547], ["O", 0.3359, 0.1717, 0.961], ["O", 0.8583, 0.2386, 0.8523], ["O", 0.6937, 0.4563, 0.9078], ["O", 0.6991, 0.5633, 0.7502], ["B", 0.9275, 0.3803, 0.8493], ["O", 0.8352, 0.2879, 0.9203], ["Mg", 0.8881, 0.6227, 0.8208]]}, "structure_after_r2scan": {"lattice_angstrom": [[9.567, 5.524, 0.0], [-9.567, 5.524, 0.0], [0.0, 0.0, 47.019]], "sites_fractional": [["Ga", 0.0066, 0.5048, 0.598], ["Ga", 0.1678, 0.8387, 0.5971], ["Ga", 0.0013, 0.0003, 0.5972], ["Ga", 0.1672, 0.3353, 0.5975], ["Ga", 0.3294, 0.6676, 0.5973], ["Ga", 0.3314, 0.1748, 0.5971], ["Ga", 0.5016, 0.5035, 0.5961], ["Ga", 0.6686, 0.8361, 0.5984], ["Ga", 0.5008, 0.0043, 0.5971], ["Ga", 0.6669, 0.3344, 0.5954], ["Ga", 0.8342, 0.6657, 0.5949], ["Ga", 0.8405, 0.1707, 0.5969], ["N", 0.169, 0.6732, 0.5826], ["N", 0.3349, 0.0074, 0.5838], ["N", 0.165, 0.1688, 0.5829], ["N", 0.3349, 0.504, 0.5836], ["N", 0.5003, 0.835, 0.5849], ["N", 0.5003, 0.3373, 0.5828], ["N", 0.668, 0.6703, 0.5827], ["N", 0.8331, 0.0002, 0.584], ["N", 0.6698, 0.1678, 0.5832], ["N", 0.8363, 0.4989, 0.583], ["N", 0.0004, 0.8334, 0.5824], ["N", 0.0034, 0.3376, 0.5829], ["Ga", 0.1667, 0.6675, 0.5416], ["Ga", 0.3333, 0.0009, 0.542], ["Ga", 0.1663, 0.167, 0.5417], ["Ga", 0.333, 0.5004, 0.5419], ["Ga", 0.5, 0.8333, 0.5424], ["Ga", 0.4996, 0.3337, 0.5414], ["Ga", 0.6669, 0.6675, 0.5414], ["Ga", 0.8332, 0.9997, 0.5421], ["Ga", 0.6674, 0.1666, 0.5417], ["Ga", 0.8345, 0.4998, 0.5416], ["Ga", 0.0006, 0.8336, 0.5415], ["Ga", 0.0007, 0.3342, 0.5418], ["N", 0.0, 0.5, 0.5279], ["N", 0.1667, 0.8333, 0.5279], ["N", 0.0, 0.0, 0.5279], ["N", 0.1667, 0.3333, 0.5279], ["N", 0.3333, 0.6667, 0.5279], ["N", 0.3333, 0.1667, 0.5279], ["N", 0.5, 0.5, 0.5279], ["N", 0.6667, 0.8333, 0.5279], ["N", 0.5, 0.0, 0.5279], ["N", 0.6667, 0.3333, 0.5279], ["N", 0.8333, 0.6667, 0.5279], ["N", 0.8333, 0.1667, 0.5279], ["Ga", 0.0, 0.5, 0.4863], ["Ga", 0.1667, 0.8333, 0.4863], ["Ga", 0.0, 0.0, 0.4863], ["Ga", 0.1667, 0.3333, 0.4863], ["Ga", 0.3333, 0.6667, 0.4863], ["Ga", 0.3333, 0.1667, 0.4863], ["Ga", 0.5, 0.5, 0.4863], ["Ga", 0.6667, 0.8333, 0.4863], ["Ga", 0.5, 0.0, 0.4863], ["Ga", 0.6667, 0.3333, 0.4863], ["Ga", 0.8333, 0.6667, 0.4863], ["Ga", 0.8333, 0.1667, 0.4863], ["N", 0.1667, 0.6667, 0.4726], ["N", 0.3333, 1.0, 0.4726], ["N", 0.1667, 0.1667, 0.4726], ["N", 0.3333, 0.5, 0.4726], ["N", 0.5, 0.8333, 0.4726], ["N", 0.5, 0.3333, 0.4726], ["N", 0.6667, 0.6667, 0.4726], ["N", 0.8333, 1.0, 0.4726], ["N", 0.6667, 0.1667, 0.4726], ["N", 0.8333, 0.5, 0.4726], ["N", 0.0, 0.8333, 0.4726], ["N", 1.0, 0.3333, 0.4726], ["Ga", 0.1667, 0.6667, 0.431], ["Ga", 0.3333, 1.0, 0.431], ["Ga", 0.1667, 0.1667, 0.431], ["Ga", 0.3333, 0.5, 0.431], ["Ga", 0.5, 0.8333, 0.431], ["Ga", 0.5, 0.3333, 0.431], ["Ga", 0.6667, 0.6667, 0.431], ["Ga", 0.8333, 1.0, 0.431], ["Ga", 0.6667, 0.1667, 0.431], ["Ga", 0.8333, 0.5, 0.431], ["Ga", 0.0, 0.8333, 0.431], ["Ga", 1.0, 0.3333, 0.431], ["N", 0.0, 0.5, 0.4174], ["N", 0.1667, 0.8333, 0.4174], ["N", 0.0, 0.0, 0.4174], ["N", 0.1667, 0.3333, 0.4174], ["N", 0.3333, 0.6667, 0.4174], ["N", 0.3333, 0.1667, 0.4174], ["N", 0.5, 0.5, 0.4174], ["N", 0.6667, 0.8333, 0.4174], ["N", 0.5, 0.0, 0.4174], ["N", 0.6667, 0.3333, 0.4174], ["N", 0.8333, 0.6667, 0.4174], ["N", 0.8333, 0.1667, 0.4174], ["Ga", 0.0, 0.5, 0.3758], ["Ga", 0.1667, 0.8333, 0.3758], ["Ga", 0.0, 0.0, 0.3758], ["Ga", 0.1667, 0.3333, 0.3758], ["Ga", 0.3333, 0.6667, 0.3758], ["Ga", 0.3333, 0.1667, 0.3758], ["Ga", 0.5, 0.5, 0.3758], ["Ga", 0.6667, 0.8333, 0.3758], ["Ga", 0.5, 0.0, 0.3758], ["Ga", 0.6667, 0.3333, 0.3758], ["Ga", 0.8333, 0.6667, 0.3758], ["Ga", 0.8333, 0.1667, 0.3758], ["N", 0.1667, 0.6667, 0.3622], ["N", 0.3333, 1.0, 0.3622], ["N", 0.1667, 0.1667, 0.3622], ["N", 0.3333, 0.5, 0.3622], ["N", 0.5, 0.8333, 0.3622], ["N", 0.5, 0.3333, 0.3622], ["N", 0.6667, 0.6667, 0.3622], ["N", 0.8333, 1.0, 0.3622], ["N", 0.6667, 0.1667, 0.3622], ["N", 0.8333, 0.5, 0.3622], ["N", 0.0, 0.8333, 0.3622], ["N", 1.0, 0.3333, 0.3622], ["H", 0.3333, 1.0, 0.3405], ["H", 0.1667, 0.1667, 0.3405], ["H", 0.3333, 0.5, 0.3405], ["H", 0.5, 0.8333, 0.3405], ["H", 0.6667, 0.6667, 0.3405], ["H", 0.6667, 0.1667, 0.3405], ["H", 0.8333, 0.5, 0.3405], ["H", 0.0, 0.8333, 0.3405], ["H", 1.0, 0.3333, 0.3405], ["Ga", 0.9983, 0.4981, 0.9997], ["Ga", 0.1654, 0.8304, 0.0002], ["Ga", 0.9997, 0.995, 0.9994], ["Ga", 0.1676, 0.3313, 0.9985], ["Ga", 0.3283, 0.6583, 0.0], ["Ga", 0.3324, 0.1667, 0.0008], ["Ga", 0.4995, 0.4992, 0.9995], ["Ga", 0.6643, 0.8312, 0.0003], ["Ga", 0.4966, 0.9969, 0.9988], ["Ga", 0.6688, 0.3333, 0.002], ["Ga", 0.8308, 0.6603, 0.0011], ["Ga", 0.8347, 0.1649, 0.9988], ["N", 0.1663, 0.6653, 0.014], ["N", 0.3329, 0.9989, 0.0133], ["N", 0.1636, 0.1636, 0.0131], ["N", 0.3329, 0.4959, 0.0143], ["N", 0.4959, 0.8302, 0.0126], ["N", 0.4996, 0.3323, 0.014], ["N", 0.6657, 0.6662, 0.0139], ["N", 0.8336, 0.9985, 0.0126], ["N", 0.6663, 0.1611, 0.0127], ["N", 0.8336, 0.4975, 0.0152], ["N", 0.999, 0.8303, 0.0137], ["N", 0.9995, 0.3297, 0.0126], ["Ga", 0.1666, 0.6665, 0.0551], ["Ga", 0.3335, 0.9998, 0.055], ["Ga", 0.1661, 0.1668, 0.0549], ["Ga", 0.3334, 0.4993, 0.0552], ["Ga", 0.499, 0.8328, 0.0547], ["Ga", 0.4999, 0.3338, 0.0553], ["Ga", 0.6663, 0.6663, 0.0552], ["Ga", 0.8337, 0.0001, 0.0547], ["Ga", 0.6667, 0.1655, 0.0548], ["Ga", 0.8339, 0.5001, 0.0558], ["Ga", 1.0, 0.8331, 0.0551], ["Ga", 0.0001, 0.3329, 0.0546], ["N", 0.0, 0.5, 0.0688], ["N", 0.1667, 0.8333, 0.0688], ["N", 0.0, 0.0, 0.0688], ["N", 0.1667, 0.3333, 0.0688], ["N", 0.3333, 0.6667, 0.0688], ["N", 0.3333, 0.1667, 0.0688], ["N", 0.5, 0.5, 0.0688], ["N", 0.6667, 0.8333, 0.0688], ["N", 0.5, 0.0, 0.0688], ["N", 0.6667, 0.3333, 0.0688], ["N", 0.8333, 0.6667, 0.0688], ["N", 0.8333, 0.1667, 0.0688], ["Ga", 0.0, 0.5, 0.1105], ["Ga", 0.1667, 0.8333, 0.1105], ["Ga", 0.0, 0.0, 0.1105], ["Ga", 0.1667, 0.3333, 0.1105], ["Ga", 0.3333, 0.6667, 0.1105], ["Ga", 0.3333, 0.1667, 0.1105], ["Ga", 0.5, 0.5, 0.1105], ["Ga", 0.6667, 0.8333, 0.1105], ["Ga", 0.5, 0.0, 0.1105], ["Ga", 0.6667, 0.3333, 0.1105], ["Ga", 0.8333, 0.6667, 0.1105], ["Ga", 0.8333, 0.1667, 0.1105], ["N", 0.1667, 0.6667, 0.1241], ["N", 0.3333, 1.0, 0.1241], ["N", 0.1667, 0.1667, 0.1241], ["N", 0.3333, 0.5, 0.1241], ["N", 0.5, 0.8333, 0.1241], ["N", 0.5, 0.3333, 0.1241], ["N", 0.6667, 0.6667, 0.1241], ["N", 0.8333, 1.0, 0.1241], ["N", 0.6667, 0.1667, 0.1241], ["N", 0.8333, 0.5, 0.1241], ["N", 0.0, 0.8333, 0.1241], ["N", 1.0, 0.3333, 0.1241], ["Ga", 0.1667, 0.6667, 0.1657], ["Ga", 0.3333, 1.0, 0.1657], ["Ga", 0.1667, 0.1667, 0.1657], ["Ga", 0.3333, 0.5, 0.1657], ["Ga", 0.5, 0.8333, 0.1657], ["Ga", 0.5, 0.3333, 0.1657], ["Ga", 0.6667, 0.6667, 0.1657], ["Ga", 0.8333, 1.0, 0.1657], ["Ga", 0.6667, 0.1667, 0.1657], ["Ga", 0.8333, 0.5, 0.1657], ["Ga", 0.0, 0.8333, 0.1657], ["Ga", 1.0, 0.3333, 0.1657], ["N", 0.0, 0.5, 0.1793], ["N", 0.1667, 0.8333, 0.1793], ["N", 0.0, 0.0, 0.1793], ["N", 0.1667, 0.3333, 0.1793], ["N", 0.3333, 0.6667, 0.1793], ["N", 0.3333, 0.1667, 0.1793], ["N", 0.5, 0.5, 0.1793], ["N", 0.6667, 0.8333, 0.1793], ["N", 0.5, 0.0, 0.1793], ["N", 0.6667, 0.3333, 0.1793], ["N", 0.8333, 0.6667, 0.1793], ["N", 0.8333, 0.1667, 0.1793], ["Ga", 0.0, 0.5, 0.2209], ["Ga", 0.1667, 0.8333, 0.2209], ["Ga", 0.0, 0.0, 0.2209], ["Ga", 0.1667, 0.3333, 0.2209], ["Ga", 0.3333, 0.6667, 0.2209], ["Ga", 0.3333, 0.1667, 0.2209], ["Ga", 0.5, 0.5, 0.2209], ["Ga", 0.6667, 0.8333, 0.2209], ["Ga", 0.5, 0.0, 0.2209], ["Ga", 0.6667, 0.3333, 0.2209], ["Ga", 0.8333, 0.6667, 0.2209], ["Ga", 0.8333, 0.1667, 0.2209], ["N", 0.1667, 0.6667, 0.2346], ["N", 0.3333, 1.0, 0.2346], ["N", 0.1667, 0.1667, 0.2346], ["N", 0.3333, 0.5, 0.2346], ["N", 0.5, 0.8333, 0.2346], ["N", 0.5, 0.3333, 0.2346], ["N", 0.6667, 0.6667, 0.2346], ["N", 0.8333, 1.0, 0.2346], ["N", 0.6667, 0.1667, 0.2346], ["N", 0.8333, 0.5, 0.2346], ["N", 0.0, 0.8333, 0.2346], ["N", 1.0, 0.3333, 0.2346], ["H", 0.3333, 1.0, 0.2563], ["H", 0.1667, 0.1667, 0.2563], ["H", 0.3333, 0.5, 0.2563], ["H", 0.5, 0.8333, 0.2563], ["H", 0.6667, 0.6667, 0.2563], ["H", 0.6667, 0.1667, 0.2563], ["H", 0.8333, 0.5, 0.2563], ["H", 0.0, 0.8333, 0.2563], ["H", 1.0, 0.3333, 0.2563], ["Mg", 0.6496, 0.3411, 0.8299], ["Mg", 0.228, 0.4768, 0.8443], ["O", 0.9394, 0.1448, 0.9153], ["Mg", 0.0137, 0.3401, 0.6534], ["Mg", 0.7742, 0.894, 0.7882], ["Mg", 0.5772, 0.5669, 0.7835], ["Mg", 0.3469, 0.6493, 0.6956], ["O", 0.1143, 0.0878, 0.6925], ["O", 0.2237, 0.0425, 0.9092], ["Mg", 0.2506, 0.0266, 0.8271], ["Mg", 0.2654, 0.0622, 0.7159], ["O", 0.625, 0.1768, 0.8062], ["O", 0.5031, 0.2121, 0.7264], ["O", 0.9276, 0.7231, 0.7456], ["Mg", 0.8049, 0.7579, 0.7177], ["O", 0.2397, 0.7317, 0.906], ["B", 0.6112, 0.3283, 0.8963], ["B", 0.5846, 0.5795, 0.8405], ["O", 0.0032, 0.9874, 0.9592], ["Mg", 0.9434, 0.1623, 0.8728], ["O", 0.9602, 0.4928, 0.7224], ["O", 0.7956, 0.9695, 0.8581], ["O", 0.8459, 0.5349, 0.7789], ["O", 0.3181, 0.9496, 0.8571], ["O", 0.18, 0.6657, 0.6783], ["O", 0.7938, 0.7964, 0.9136], ["Mg", 0.6475, 0.8664, 0.6828], ["B", 0.7196, 0.1539, 0.7898], ["O", 0.3131, 0.7287, 0.8603], ["O", 0.1067, 0.7274, 0.8049], ["Mg", 0.4522, 0.7258, 0.816], ["B", 0.5773, 0.2799, 0.7021], ["O", 0.0517, 0.4692, 0.8597], ["O", 0.5724, 0.7435, 0.7837], ["O", 0.0914, 0.4044, 0.7439], ["Mg", 0.6722, 0.668, 0.9457], ["O", 0.5234, 0.2164, 0.9151], ["O", 0.1711, 0.8487, 0.6367], ["O", 0.9498, 0.1106, 0.7203], ["O", 0.326, 0.1982, 0.637], ["B", 0.8173, 0.6039, 0.7579], ["Mg", 0.0011, 0.6791, 0.6532], ["O", 0.4065, 0.2439, 0.7804], ["O", 0.4668, 0.8525, 0.6877], ["Mg", 0.152, 0.285, 0.7166], ["O", 0.8868, 0.8123, 0.8045], ["N", 0.238, 0.1927, 0.7479], ["Mg", 0.4834, 0.8117, 0.9434], ["Mg", 0.047, 0.6931, 0.7127], ["O", 0.6953, 0.0078, 0.7186], ["O", 0.646, 0.32, 0.6348], ["Mg", 0.9856, 0.8045, 0.9429], ["O", 0.4873, 0.9914, 0.9579], ["Mg", 0.3435, 0.8682, 0.659], ["B", 0.1863, 0.1752, 0.8524], ["O", 0.3323, 0.0263, 0.6815], ["N", 0.4956, 0.8076, 0.9004], ["Mg", 0.5419, 0.1643, 0.7643], ["Mg", 0.0405, 0.8296, 0.778], ["Mg", 0.9036, 0.4101, 0.7604], ["O", 0.4925, 0.9085, 0.8338], ["Mg", 0.1205, 0.9024, 0.8809], ["O", 0.7982, 0.9123, 0.7476], ["O", 0.3212, 0.2058, 0.8481], ["N", 0.6608, 0.8007, 0.6408], ["Mg", 0.3195, 0.0047, 0.9425], ["N", 0.1922, 0.349, 0.9574], ["O", 0.7591, 0.0615, 0.7986], ["N", 0.3107, 0.6288, 0.959], ["O", 0.8262, 0.6536, 0.9622], ["O", 0.5979, 0.7068, 0.7105], ["Mg", 0.5677, 0.8173, 0.743], ["O", 0.852, 0.452, 0.8366], ["Mg", 0.3918, 0.1388, 0.881], ["B", 0.9767, 0.0392, 0.6986], ["B", 0.0311, 0.4221, 0.7181], ["O", 0.5058, 0.0259, 0.6364], ["O", 0.976, 0.6614, 0.914], ["B", 0.3559, 0.3119, 0.7606], ["O", 0.1414, 0.2679, 0.8561], ["O", 0.201, 0.0136, 0.7873], ["O", 0.6706, 0.3322, 0.9632], ["B", 0.8759, 0.2065, 0.9304], ["Mg", 0.3295, 0.3726, 0.6567], ["O", 0.4557, 0.9559, 0.7494], ["Mg", 0.1457, 0.6616, 0.9425], ["Mg", 0.6927, 0.1811, 0.649], ["O", 0.5165, 0.5017, 0.9606], ["O", 0.8516, 0.1849, 0.6361], ["O", 0.8177, 0.1375, 0.9575], ["O", 0.1719, 0.3458, 0.6361], ["Mg", 0.1638, 0.1583, 0.9412], ["O", 0.0045, 0.9812, 0.6352], ["O", 0.9256, 0.726, 0.6869], ["O", 0.6329, 0.5163, 0.8207], ["O", 0.9952, 0.5074, 0.9618], ["Mg", 0.8137, 0.6494, 0.8903], ["Mg", 0.8942, 0.8708, 0.8445], ["B", 0.3599, 0.7571, 0.892], ["O", 0.679, 0.6664, 0.8606], ["O", 0.7514, 0.2218, 0.7641], ["Mg", 0.0696, 0.632, 0.8801], ["B", 0.5803, 0.6618, 0.641], ["Mg", 0.8606, 0.8236, 0.6542], ["Mg", 0.6761, 0.4873, 0.6537], ["O", 0.6247, 0.2071, 0.686], ["B", 0.266, 0.1314, 0.7722], ["N", 0.2389, 0.5872, 0.8037], ["Mg", 0.6653, 0.8142, 0.8838], ["B", 0.1698, 0.6561, 0.8045], ["B", 0.3309, 0.8381, 0.7416], ["O", 0.8293, 0.6504, 0.6343], ["O", 0.0426, 0.3609, 0.6946], ["O", 0.3298, 0.4453, 0.6976], ["O", 0.586, 0.2893, 0.8686], ["Mg", 0.1734, 0.0207, 0.6549], ["Mg", 0.2675, 0.5387, 0.7624], ["Mg", 0.5149, 0.5057, 0.7157], ["O", 0.4549, 0.5682, 0.8366], ["O", 0.859, 0.925, 0.6888], ["N", 0.5146, 0.5227, 0.6385], ["O", 0.97, 0.7414, 0.86], ["Mg", 0.6479, 0.1705, 0.9425], ["O", 0.1661, 0.8352, 0.9604], ["O", 0.3998, 0.45, 0.7602], ["O", 0.0921, 0.0275, 0.8517], ["N", 0.0368, 0.5263, 0.638], ["O", 0.3371, 0.7124, 0.7394], ["O", 0.3046, 0.674, 0.6373], ["O", 0.5847, 0.4001, 0.6919], ["B", 0.812, 0.0166, 0.7297], ["O", 0.6584, 0.829, 0.9605], ["B", 0.2563, 0.4883, 0.9559], ["Mg", 0.8366, 0.4829, 0.94], ["B", 0.1719, 0.6137, 0.6499], ["Mg", 0.5088, 0.3348, 0.9474], ["Mg", 0.8347, 0.9657, 0.9399], ["Mg", 0.6959, 0.0584, 0.8382], ["Mg", 0.5268, 0.0285, 0.7079], ["B", 0.3788, 0.8673, 0.8505], ["O", 0.2152, 0.8485, 0.7348], ["Mg", 0.4644, 0.1665, 0.6539], ["O", 0.3333, 0.1708, 0.9613], ["O", 0.8477, 0.2439, 0.8519], ["O", 0.6882, 0.4589, 0.9077], ["O", 0.6848, 0.568, 0.7493], ["B", 0.9156, 0.3861, 0.8494], ["O", 0.8271, 0.287, 0.9201], ["Mg", 0.8816, 0.6294, 0.8207]]}, "definitions": "The barrier for holes is the channel's valence edge less the insulator's, and that for electrons is the insulator's conduction edge less the channel's. By our own rule, the glass's valence edge passes over one filled level for every 20 anions, which in oxides usually puts it 0.2 to 0.7 eV under the highest, and with nitrogen can put it further. Its conduction edge passes over up to as many empty levels that are spread over fewer than ten atoms.", "run_times": ["r²SCAN and HSE06 on the channel's crystal (4 atoms): 11 s on 16 vCPUs (Intel Xeon).", "melt, quench and vibrations of the glass with PET-MAD, 6 runs (134 atoms): 1,848 to 1,910 s each on 4 vCPUs (AMD EPYC).", "r²SCAN relaxation of the glass in the DFT code, 6 runs (134 atoms): 339 to 821 s each on 16 vCPUs (Intel Xeon).", "levels of the glass in the DFT code, once with HSE06 and twice with dielectric-dependent PBE0, 6 runs (134 atoms): 324 to 904 s each on 16 vCPUs (AMD EPYC, Intel Xeon).", "melt and quench of the insulator on the channel with PET-MAD, 10 runs (317 atoms): 910 to 1,846 s each on 16 vCPUs (AMD EPYC, Intel Xeon).", "r²SCAN relaxation of the stack in the DFT code, 10 runs (407 atoms): 368 to 1,564 s each on 16 vCPUs (Intel Xeon)."]}